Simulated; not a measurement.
{"formula": "CoPt2S4", "space_group": "Imma", "property": "vacancy", "of": {"defect": "Co vacancy", "charge": 0}, "method": {"name": "r²SCAN supercell, relaxed in a fixed cell", "program": "dft", "known_error": "In 25 pure metals the vacancy's energy was 0.3 eV from the measured one on average and up to 1.1 eV off; no alloy or metallic compound was checked, and of magnetic compounds only two oxides, whose O vacancies were 0.3 and 0.9 eV too high."}, "notes": ["It is in a supercell of 56 atoms that repeats every 9.8 Å.", "In the compound the chemical potential of Co is at most its element's, and wherever it is lower, the vacancy costs less by as much.", "The values leave out spin–orbit coupling."], "values": {"formation_energy_with_its_atom_put_in_its_element_eV": 2.52, "the_same_with_no_atom_moved_eV": 2.88, "element_as": "ferromagnetic fcc Co (space group Fm-3m, lower in r²SCAN than its usual form)", "change_of_net_moment_muB": 0.0}, "structure": {"cell": {"a": 6.791, "b": 7.005, "c": 9.779}, "sites": [["Co", "4c", 0.25, 0.25, 0.25], ["Pt", "4a", 0, 0, 0], ["Pt", "4e", 0, 0.25, 0.6293], ["S", "8h", 0, 0.0317, 0.2441], ["S", "8i", 0.2353, 0.25, 0.019]], "relaxed_in": "r²SCAN", "starting_structure": "a guess, made by putting other elements into another crystal's structure, and relaxing or resizing it with learned potentials"}, "ground_state": {"method": "r²SCAN", "program": "dft", "energy_above_hull_meV_per_atom": 98, "magnetic_order": "none"}, "notes_on_the_results": {"notes": ["Relaxing moves the nearest atoms: 6 S by 0.09 Å outwards on average.", "A learned potential (PET-OMat) gave DFT its first guess, and found no other low minimum by pushing the atoms around this vacancy."]}, "run_times": {"this_property": ["The learned potential PET-OMat, relaxations of a supercell with a vacancy (55 atoms, 1 defect position): 26 s on 16 vCPUs (Intel Xeon).", "r²SCAN relaxation in a fixed cell, 2 runs (3×3×3 k-mesh): 26 s (55 atoms, 6 steps) and 35 s (56 atoms, 5 steps) on 16 vCPUs (AMD EPYC).", "r²SCAN single point, 5 runs: from 12 s (14 atoms, 576 k-points) to 1.8 min (55 atoms, 3×3×3 k-mesh, spin-polarised) on 16 vCPUs, summing to 4.2 min.", "r²SCAN single point (14 atoms, 108 k-points): 15 s on 4 vCPUs (Intel Xeon).", "Together these used 91 vCPU-minutes.", "Its runs, timed or not, include those on the perfect crystal, but not any shared ones behind its element's energy."]}}